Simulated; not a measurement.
{"film": "amorphous In–Ga–Zn oxide (In:Ga:Zn = 2:3:1)", "defect": "an oxygen vacancy", "series": "Oxygen vacancies in amorphous In–Ga–Zn oxide (In:Ga:Zn = 2:3:1), from site to site", "method": "Plane-wave PAW DFT in our DFT code, at the one k-point (¼, ¼, ¼) and at the film's own fixed lattice. r²SCAN found the structures, with the middle of a smooth cutoff at 330 eV in the searches and then at 540 eV. HSE06, DD-PBE0 and HISS are single points at those structures, at 510 eV. DD-PBE0 has 1/ε∞ = 0.282 of exact exchange, by the film's calculated ε∞, and HISS is a double range-separated hybrid. An even number of electrons was relaxed without spin, and then tested for a lower magnetic state in r²SCAN, but in the hybrids only at saddles with a narrow gap. \"HSE06, relaxed\" is no single point, but has each structure converged again in HSE06. At each charge DFT relaxed starting structures about the site, and for a full shell that stayed there a learned potential proposed more. The lowest form at the site was taken, which needn't be the lowest in the cell. Where hops were searched, it then settled, step by step, into any lower minimum that it reaches with its electrons kept, either over less than 0.2 eV or, if that minimum is no hop away, by a way no higher than its lowest hop. Values are for the settled form unless they say otherwise. A vacancy lies at that O site of the perfect film which is left over when all O are matched to those by the least movement, so it can move while trapped electrons stay on some of the same metals. An ionised one often settles at another site, and its main level then includes that move. Annealing, which wasn't done, would let an ionised one find lower sites and the glass close up further about it, and so raise its levels. A formation energy has the Fermi level at the conduction edge, counts O from ½O₂ and H from ½H₂ at rest, and has Kumagai and Oba's correction for a charge's images. A level (q/q′) is the Fermi level at which those charges tie. Levels are counted from the same method's conduction edge in the perfect cell, with its atoms at rest, so a negative one is in the gap and a positive one in the band. That edge is at Γ, from a 2×2×2 mesh. Electrons that spread over more than a quarter of the atoms are the band's, and give no value. Atoms' shares and charges, lengths and harmonic wavenumbers are r²SCAN's. A free energy adds the ideal gas and three modes for each atom that comes or goes, and no other change in the film's vibrations or edges. To see whether the glass itself had relaxed, each full shell's form was undone, with any missing O put back in the best of up to 25 holes. A form one hop away wasn't, and may include such a gain. It's the end of one of the lowest few hops, and others may end lower. In, Ga and Zn count as bonded to O within 2.65, 2.35 and 2.5 Å, and to H within 2.45, 2.2 and 2.25. A bond to O is broken or made if it passes that by 0.15 Å on both sides. Coordinates are in Å from the O, the vacant site, the H or the middle of two H.", "film's_making": "The film is modelled by 8 cubic, periodic and stoichiometric cells of 174 atoms, with no surface and no hydrogen of their own. A learned potential cooled each from a melt, at 10 K/ps from 1,900 to 700 K, at no pressure. r²SCAN relaxed the cells to zero pressure, though a cube keeps a shear stress of about 1 GPa, and aged them: it put a vacancy (neutral, and +2) or a proton at each O, or a hydride beside each metal atom, relaxed, undid that and relaxed again, and kept any form that was over 0.04 eV lower with no O–O or metal–metal bond. A wider search can still find lower ones. A sputtered or ALD film isn't made so, and its structure may differ.", "known_errors": "At 34 sites r²SCAN's search was repeated with twice the effort and another seed. Of their 60 forms, 49 kept their energy within 0.05 eV. Seven came out lower, by up to 0.4 eV (about 30% of r²SCAN's gap), and four higher, by up to 0.75. Forms in five compositions were relaxed again in cells eight times as large, in r²SCAN at the lower cutoff and with no new search. Some bare vacancies then gave their electrons to the band, and fell by 0.4 to 1.5 eV (30% of r²SCAN's gap or more), so the small cell can hold forms that a film wouldn't. They were all three neutral ones whose filled level lay within 0.3 eV of the conduction edge, three of 13 from there to 0.7, and seven of nine at +1 within 0.6, but none of 13 deeper forms. With electrons kept at the defect, 39 levels moved by 0.05 eV (root mean square; 4% of that gap), and 81 formation energies by 0.06, but 20 others, in which more than five atoms move over 0.5 Å, by 0.18 (15%). At the same structures, 16 r²SCAN levels differed in VASP by 0.04 eV, and 40 formation energies by 0.07 (root mean squares; 3 and 5% of the gap). From each method's conduction edge, 29 levels lay on average 0.57 eV higher in r²SCAN than in the RPA with G₀W₀'s edge, and 0.40 higher in HSE06 (19 and 14% of G₀W₀'s gap). DD-PBE0's and HISS's differed from the RPA's by 2 and 5% of it (root mean squares), though their gaps are 17% wider. Where the ionised vacancy barely stays at its site, how far it settles depends on the search. ", "lab_check": "We found no measured thermodynamic level or formation energy of this defect in an amorphous film, so those and their trends with composition are unchecked. In crystalline ZnO, each method makes the vacancy deep, with no stable +1 charge, as is observed. Its filled level's depth there was 32% (1.0 eV) less than its absorption peak's energy in HSE06, which misses our bar of 0.8 eV, and 9 to 11% less in DD-PBE0 and HISS. With no bar set, 53 neutral vacancies' filled levels in amorphous InGaZnO₄ were compared with the mean optical depths of states in two sorts of transistor, which were put down to vacancies only by comparison with DFT. On average HSE06's were 17 and 31% too shallow, DD-PBE0's 36 and 13% too deep, and HISS's within 15%. HSE06's gap of amorphous InGaZnO₄ is 21% under measured ones, and DD-PBE0's and HISS's are 8 to 9% over.", "cell": {"atoms": "In24 Ga36 Zn12 O102", "side_Å": 12.98, "film's_density_g/cm³": 5.81}, "site": "cell 2, site 132 (InGaZn), an O that was chosen at random, apart from its cell's others", "that_O_in_the_perfect_film": {"its_metals_(and_how_many_O_each_has)": "Ga at 1.89 Å (4 O), Zn at 1.98 Å (4 O), In at 2.08 Å (5 O)", "Bader_charge_e": -1.29, "electron's_potential_energy_over_the_mean_at_O_eV": -0.03, "atoms_within_3.5_Å_xyz": "O 0.00 0.00 0.00; Ga 1.74 0.67 -0.35; Zn -0.78 0.06 1.82; In -0.80 -1.54 -1.15; O 2.30 -0.63 -1.59; O 2.55 1.06 1.20; O -0.89 2.76 -1.08; O -2.62 0.76 1.59; O -2.46 -2.16 -0.07; O 0.28 -3.26 -0.13; O 2.00 2.17 -1.50; O 0.13 1.36 3.03; In -2.34 2.34 0.29; O -1.13 -1.74 2.60; Zn 0.20 -2.97 1.83"}, "cell's_gap_eV": {"r²SCAN": 1.59, "HSE06": 2.67, "DD-PBE0": 3.68, "HISS": 3.64, "HSE06, relaxed": 2.68}, "calculated_static_permittivity_in_the_correction": 12.9, "charges": [{"charge": "+2", "starting_structures": "28, of which 6 went to another place or bonding", "film's_change": {"furthest_move": "Ga by 1.19 Å", "move_over_0.5_Å": "2 Ga, 2 O, 2 Zn and 1 In", "bonds_broken": "2 In–O, 2 Ga–O and 1 Zn–O", "bonds_made": "3 In–O, 1 Ga–O and 2 Zn–O"}, "atoms_within_3.5_Å_xyz": "In -1.10 -2.20 -1.41; Zn -1.19 0.15 2.63; O -0.93 2.57 -0.98; O 2.52 -0.55 -1.53; Ga 2.85 0.99 -0.50; O 0.26 1.43 2.72; O -2.54 -2.03 0.01; In -2.36 2.24 0.49; O 0.32 -3.30 -0.11; O -1.28 -1.77 2.62; O 0.61 -2.26 -2.53; Ga 0.76 3.28 -0.79; O 3.00 1.18 1.28; Zn 0.13 -2.95 1.85", "formation_energy_eV": {"r²SCAN": 3.4, "HSE06": 3.78, "DD-PBE0": 4.67, "HISS": 4.85, "HSE06, relaxed": 3.85}, "of_which_the_images'_correction_in_r²SCAN_eV": 0.41, "a_lower_form_one_hop_away": {"hop": "the vacancy moves", "barrier_in_r²SCAN_eV": 0.45, "formation_energy_eV": {"r²SCAN": 2.04, "HSE06": 2.23, "DD-PBE0": 3.12, "HISS": 3.19, "HSE06, relaxed": 2.26}}}, {"charge": "+1", "starting_structures": "5, of which 1 gave electrons to the conduction band", "trapped_electrons": {"of_the_highest_filled_level": "In with 4 O has 35% (and gains 0.49 e)"}, "film's_change": {"furthest_move": "O by 1.51 Å", "move_over_0.5_Å": "4 O and 2 Ga", "bonds_broken": "1 In–O and 2 Ga–O", "bonds_made": "3 Ga–O and 1 Zn–O"}, "trapped_electrons'_Kohn–Sham_level_eV": {"r²SCAN": -0.71, "HSE06": -1.25, "DD-PBE0": -2.14, "HISS": -1.8, "HSE06, relaxed": -1.28}, "formation_energy_eV": {"r²SCAN": 3.63, "HSE06": 3.68, "DD-PBE0": 4.19, "HISS": 4.53, "HSE06, relaxed": 3.67}, "of_which_the_images'_correction_in_r²SCAN_eV": 0.11}, {"charge": "0", "starting_structures": "28, of which 2 gave electrons to the conduction band", "trapped_electrons": {"of_the_highest_filled_level": "In with 4 O has 23% (and gains 0.66 e), Ga with 3 O has 17% (and gains 0.50 e)", "closest_of_those_metals": "In–Ga at 2.69 Å, against 3.46 in the perfect film"}, "film's_change": {"furthest_move": "O by 1.49 Å", "move_over_0.5_Å": "1 O and 2 Ga", "bonds_broken": "1 In–O and 1 Ga–O", "bonds_made": "1 Ga–O and 1 Zn–O"}, "atoms_within_3.5_Å_xyz": "Ga 1.03 0.50 -0.74; O 1.09 0.88 1.04; Zn -0.52 0.20 1.95; In -0.82 -1.39 -1.23; O 2.20 -0.71 -1.66; O -0.82 2.64 -1.03; O -2.37 0.78 1.64; O 1.95 2.03 -1.45; O -0.95 -1.65 2.54; O 0.30 -3.26 -0.18; O -2.46 -2.19 -0.13; In -2.33 2.37 0.35; Zn 0.26 -2.94 1.74", "trapped_electrons'_Kohn–Sham_level_eV": {"r²SCAN": -1.12, "HSE06": -1.79, "DD-PBE0": -2.71, "HISS": -2.4, "HSE06, relaxed": -1.86}, "formation_energy_eV": {"r²SCAN": 3.41, "HSE06": 3.14, "DD-PBE0": 3.19, "HISS": 3.5, "HSE06, relaxed": 3.14}}], "level_(+2/0)_from_the_conduction_edge_eV": {"r²SCAN": 0.01, "HSE06": -0.32, "DD-PBE0": -0.74, "HISS": -0.68, "HSE06, relaxed": -0.36}, "that_level_with_the_lower_forms_one_hop_away_eV": {"r²SCAN": 0.68, "HSE06": 0.46, "DD-PBE0": 0.04, "HISS": 0.16, "HSE06, relaxed": 0.44}, "stable_charge_at_the_conduction_edge,_before_any_hop": {"r²SCAN": "+2", "HSE06": "0", "DD-PBE0": "0", "HISS": "0", "HSE06, relaxed": "0"}, "those_methods_agree_on_it": false, "levels_with_every_charge_at_the_chosen_site_eV": {"(+2/+1)": {"r²SCAN": 0.24, "HSE06": -0.1, "DD-PBE0": -0.49, "HISS": -0.33, "HSE06, relaxed": -0.17}, "(+1/0)": {"r²SCAN": -0.22, "HSE06": -0.54, "DD-PBE0": -1.0, "HISS": -1.03, "HSE06, relaxed": -0.54}}, "correlation_energy_U_there,_the_second_electron's_level_less_the_first's_eV": {"r²SCAN": -0.46, "HSE06": -0.44, "DD-PBE0": -0.51, "HISS": -0.7, "HSE06, relaxed": -0.36}, "notes": ["At charge +2, the film doesn't go back once the defect is undone, but in r²SCAN stays 0.05 eV over where it began.", "In HSE06, DD-PBE0, HISS and relaxed HSE06, the other charge is the stable one after that hop."], "note_on_the_runs": "A run of rough relaxations has up to four, with the time of all and the steps of the longest.", "run_times": ["rough r²SCAN relaxations of a search, in our DFT code, 29 runs (173 to 174 atoms): 63 to 1,788 s each on 4 vCPUs (AMD EPYC, Intel Xeon).", "relaxations with a learned potential, and not DFT, 2 runs (173 atoms): 6 s each on one shared H100.", "r²SCAN relaxation and single point, in our DFT code, 5 runs (173 to 174 atoms): 306 to 1,255 s each on 8 vCPUs (Intel Xeon).", "single points in HSE06, DD-PBE0, HISS, with the search for lower states, in our DFT code, 4 runs (173 to 174 atoms): 1,195 to 5,209 s each on 16 vCPUs (AMD EPYC, Intel Xeon).", "HSE06 relaxation and single point, in our DFT code, 2 runs (173 atoms): 27 to 29 s each on one H100.", "HSE06 relaxation and single point, in our DFT code, 2 runs (173 to 174 atoms): 1,232 to 4,118 s each on 16 vCPUs (Intel Xeon).", "the molecule O₂ in each method, in our DFT code (2 atoms): 42 s on one H200.", "r²SCAN force constants by finite differences, in our DFT code (174 atoms): 193 s on 8 vCPUs (AMD EPYC).", "single points in r²SCAN, HSE06, DD-PBE0, HISS, with the search for lower states, in our DFT code (174 atoms): 2,889 s on 32 vCPUs (AMD EPYC).", "single points in HSE06, with the search for lower states, in our DFT code (174 atoms): 39 s on one H100."]}